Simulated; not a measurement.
{"formula": "Er3CuSnS7", "space_group": "P6_3", "property": "point defect", "of": {"defect": "Cu on Er's site"}, "method": {"name": "r²SCAN supercell at one k-point, searched from several starting structures in PBEsol, corrected for its size, and set against HSE06's band edges", "program": "VASP 6.6.1, with our DFT code for the band edges and the permittivity, and pydefect 0.10.1 for the correction"}, "notes": ["Charges from 0 to −4 were calculated, in a supercell of 48 atoms whose images lie 9.6 Å apart. There, at one mean-value k-point, away from Γ, VASP relaxed 17 defect structures with PBEsol, and then, with r²SCAN, the best at each charge that the defect held. A relaxation stops, often at its first step in the second functional, once it is predicted to gain under 4 meV more in the first or 8 meV in the second, and that gain is counted. One that runs out of steps may have up to 50 meV left. The size correction (after Kumagai and Oba) uses a static permittivity of 14.8 to 16.1 by axis.", "Only the nearest neighbours are listed, so longer bonds may be left out.", "The remaining notes are on the crystal's structure and ground state.", "Er is calculated as trivalent, with its 4f electrons held in the core, so their moment and levels are left out. Its PAW file is pslibrary's, regenerated with an added f projector that was set by agreement with VASP.", "r²SCAN puts Cu's and Ag's filled d levels too high, so such a compound's gap is typically 0.6 to 1.1 eV too narrow, and can close.", "The ground state's values with spin–orbit coupling are our DFT code's without it, plus the changes that VASP finds in r²SCAN, since our DFT code can't add it with our PAW files that hold 4f electrons in the core."], "caution": "Some of these results are doubtful; see the notes after them.", "structure": {"cell": {"a": 9.634, "c": 6.234}, "sites": [["Er", "6c", 0.1553, 0.3604, 0], ["Cu", "2a", 0, 0, 0.1217], ["Sn", "2b", "1/3", "2/3", 0.4358], ["S", "2b", "1/3", "2/3", 0.8182], ["S", "6c", 0.0817, 0.5592, 0.2521], ["S", "6c", 0.1191, 0.2628, 0.5859]], "relaxed_in": "r²SCAN", "starting_structure": "a calculated one from the Materials Project"}, "values": {"stable_charges": null, "transition_levels": null, "formation_energy_with_fermi_level_at_valence_band_top_eV": null, "formation_energy_with_fermi_level_in_mid_gap_eV": null}, "ground_state": {"method": "r²SCAN", "program": "our DFT code", "energy_above_hull_meV_per_atom": 31, "magnetic_order_without_4f_moments": "none"}, "notes_on_the_results": {"notes": ["The band edges are HSE06's, by our DFT code, 2.5 eV apart. Aligned by the mean electrostatic potential, HSE06's valence-band top lies 0.52 eV below r²SCAN's, and its conduction-band bottom 0.17 eV above r²SCAN's, whose gap is 1.80 eV with the supercell's settings. These values leave out spin–orbit coupling, which narrows the ground state's gap by 0.02 eV. The 4f electrons of Er are held in the core, so any band edge, level or trapping that they would bring is left out. Unless it is said below, a deep level stays put while those edges move, so its depth changes by that edge's shift.", "The defect's levels aren't settled, since at a charge of −4 a run didn't finish or didn't settle.", "The study goes on without counting those runs of the defect, so none of the numbers below is settled. As the Fermi level rises through the gap, the defect's charge goes from 0 to −1, then −2, then −4. (0/−1) lies 0.77 eV above the valence-band top and 1.72 eV below the conduction-band bottom. (−1/−2) lies 1.30 eV above the valence-band top and 1.18 eV below the conduction-band bottom. (−2/−4) lies 2.32 eV above the valence-band top and 0.16 eV below the conduction-band bottom. It takes more than one electron at once (negative U), and there the charge −3 lies 0.18 eV higher.", "At a charge of −2, it has 3 S at 2.21 to 2.33 Å and 2 Cu at 2.47 to 2.62 Å, where Er had 7 S at 2.70 to 3.16 Å and 1 Cu at 3.11 Å (of which 4 S are now 3.70 to 4.28 Å away), and lies 1.5 Å off the site. At a charge of −1, with one unpaired electron and 42% of the atoms' spin on one Cu, it has 5 S at 2.41 to 2.46 Å, where Er had 7 S at 2.70 to 3.16 Å and 1 Cu at 3.11 Å (of which 1 Cu is now 3.49 Å away and 2 S are now 3.83 to 4.05 Å away), and lies 0.9 Å off the site. At a charge of 0, it has 5 S at 2.34 to 2.53 Å, where Er had 7 S at 2.70 to 3.16 Å and 1 Cu at 3.11 Å (of which 1 Cu is now 3.48 Å away and 2 S are now 3.79 to 3.98 Å away), and lies 0.8 Å off the site. At a charge of −4, it has 3 S at 2.25 to 2.40 Å and 1 Cu at 2.67 Å, where Er had 7 S at 2.70 to 3.16 Å and 1 Cu at 3.11 Å (of which 4 S are now 3.38 to 4.31 Å away), and lies 1.3 Å off the site.", "Formation energy, not settled: 1.43 eV with the Fermi level in mid-gap (1.91 eV at the valence-band top and −1.31 eV at the conduction-band bottom), under the conditions of growth that favour the defect most, with chemical potentials, counted from the elements at 0 K, of −0.34 eV for Cu and −5.27 eV for Er, in equilibrium with solid Er₂S₃ (structure by analogy), solid SnS₂ from the Materials Project, solid Sn₂S₃ from the Materials Project and solid Cu₃SnS₄ from Alexandria. Where the energy is below zero, the defect would form until it had moved the Fermi level. These energies put the crystal 31 meV per atom above its competing phases of other formulas, so it is taken as level with them, which narrows the chemical potentials' range or fixes them.", "At a charge of −2 the defect can capture a hole from the valence-band top, which frees 1.30 eV. Its luminescence isn't settled, since its levels aren't, so these numbers are only for information. The atoms then rearrange, by 17.2 amu^½ Å in mass-weighted distance, and give 0.48 eV to phonons, so the emission peaks at 0.82 eV. Of that relaxation, 0.14 eV is the correction for the cell's size, mostly for the ions' polarisation beyond it. The motion and its forces are only those within the cell. An atom moves by 1.5 Å or more, so that distance is too long if a like site lies nearer. By the forces that set off that motion, the phonons' mean energy is 15 meV, and so the Huang–Rhys factor is 32. That makes the band 0.20 eV wide at half its height in the cold, and 0.38 eV at 300 K. The two states' parabolas cross 0.35 eV up, which is the classical barrier to capture without light. Any error in HSE06's gap passes into these energies.", "At a charge of −4 at least one starting structure didn't settle, or rearranged the whole cell, and is left out. Where Cu has a partly filled d or f shell, its levels are less sure, since r²SCAN misplaces such a shell. No run was made at a positive charge, since the search stops where PBEsol shows no level of the defect's own for more holes, so such a state isn't ruled out. That near the conduction-band bottom, and at so high a charge, (−2/−4) may not lie in the gap at all, given the error of the correction for the cell's size. Not every starting structure settled in the search for a distortion that traps a hole at a charge of −4, so a lower state at a charge of −3 may have been missed."], "on_the_method": {"known_error": "This sort of defect wasn't checked systematically, but donors' levels deeper than 0.1 eV were 0.4 eV from measured ones on average, and anion vacancies' 0.6 eV; formation energies were 0.5 eV off for Schottky and Frenkel pairs, nearly all in halides, and a like calculation of neutral oxygen vacancies was 0.8 eV off."}}, "run_times": {"this_property": ["Our DFT code, r²SCAN single point (24 atoms, 36 k-points): 29 s on 4 vCPUs (Intel Xeon).", "Our DFT code, HSE06 single point with band energies (24 atoms, 36 k-points, bands at 2 k-points): 4.6 min on 16 vCPUs (AMD EPYC).", "Our DFT code, r²SCAN single point with band energies (24 atoms, 45 k-points, bands at 4 k-points): 57 s on 4 vCPUs (Intel Xeon).", "Our DFT code, r²SCAN DFPT Γ-point phonons, permittivity and Born charges with their ground state (24 atoms, 45 k-points, 288-point k-mesh for the field's response in a reduced basis): 19 min on 16 vCPUs (AMD EPYC).", "pydefect, finite-size charge corrections, 19 runs: 2 to 3 s each on 4 vCPUs (AMD EPYC), summing to 43 s.", "Its runs, timed or not, include those on the perfect crystal, and any on an element, but not those behind its hull of competing phases."]}}